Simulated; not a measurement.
{"film": "amorphous In–Ga–Zn oxide (In:Ga:Zn = 2:1:2)", "defect": "one added H", "method": "Plane-wave PAW DFT in VASP 6.6.1, with the potentials In_d, Ga_d_GW, Zn, O and H, at 450 eV, in a periodic amorphous cell of about 72 metal atoms, made self-consistent at the one k-point (¼, ¼, ¼). Each run begins with a rough one in PBEsol, which in a charged cell gives a BRMIX warning, as it starts from neutral atoms. Every run is a single point at a structure that r²SCAN relaxed in our DFT code, in a cell that a learned potential had quenched. A defect's structure is a minimum from a search about one site. It needn't be the lowest there, nor its charge the stable one. The cell has one defect for about 100 O, and a uniform background cancels any charge. Its O are matched to the perfect film's by the least movement, which also names any vacant site, and a distance from the defect is from the nearest of that site and its H. r²SCAN and LAK are meta-GGAs, and HSE06 is a screened hybrid. A shift is a core electron's binding energy, as XPS sees it, less its element's mean in the perfect cell. An initial-state shift has no hole, and is that of the depth of r²SCAN's 1s level, for the metals too. A shift with the hole comes from the cost in total energy of taking an electron from one atom's O 1s, In 3d, Ga 2p or Zn 2p shell and out of the cell, while the valence electrons relax, without spin, and the atoms and the other core electrons are held. That cost less the 1s level's depth is set against its mean over eight O, or two atoms of that metal, drawn at random from the perfect cell, and the difference is added to the initial-state shift. A defect's cell is aligned with the perfect one on the levels of the half of the atoms that lie furthest from the defect. The atoms described are any hydroxyl's O, the nearest metal to any H on metal and, where electrons are trapped, the nearby metal or pair of metals whose spheres gain most s electrons in r²SCAN. Beside an H, those must also match the metals that hold the electrons in our DFT code. If that leaves no O or no metal, the most changed one is added, which is that within 4 Å whose 1s level the defect moves most, up or down. In, Ga and Zn count as bonded to O within 2.65, 2.35 and 2.5 Å, and to H within 2.45, 2.2 and 2.25, and H to O within 1.3.", "film's_making": "The film is modelled by 7 cubic, periodic and stoichiometric cells of 161 atoms, with no surface and no hydrogen of their own. A learned potential cooled each from a melt, at 10 K/ps from 1,900 to 700 K, at no pressure. 1 more of this film's cells was dropped for beginning to crystallise. r²SCAN relaxed the cells to zero pressure, though a cube keeps a shear stress of about 1 GPa, and aged them: it put a vacancy (neutral, and +2) or a proton at each O, or a hydride beside each metal atom, relaxed, undid that and relaxed again, and kept any form that was over 0.04 eV lower with no O–O or metal–metal bond. A wider search can still find lower ones. A sputtered or ALD film isn't made so, and its structure may differ.", "known_errors": "An initial-state shift can have the wrong sign beside a defect: in our first 450 or so defects, r²SCAN's hole added 0.4 to 1.0 eV at a hydroxyl, and took 0.3 to 1.0 eV from a metal with trapped electrons, 0.2 ± 0.1 from a hydride's metal and 0.1 ± 0.2 from an O beside a vacancy. Beside a charged defect that was alone, with no free carriers, the shifts would be roughly 0.2 eV higher for each positive charge and lower for each negative one, which can be 100% of them, and that isn't added. The few drawn atoms leave the zero of the shifts with a hole unsure by about 0.04 eV, or 8% of a shift of 0.5 eV. In five defects' cells, a cutoff of 600 eV or four k-points moved r²SCAN's shifts by at most 0.01 eV, or 2% of their mean size. Between gases, such shifts were within about 5% of those of PySCF with all electrons, though each metal had only two or three gases. No larger cell was tried, and no second code has repeated a film.", "lab_check": "Against hydroxyls' measured O 1s shifts in eight crystalline hydroxides and oxyhydroxides, r²SCAN's were 14% (0.16 eV) off on average, mostly too small, which passes our bar of 25%. LAK's and HSE06's were 12% off. In amorphous InGaZnO₄, ZnGa₂O₄ and ZnAl₂O₄, seven separations of O 1s from a metal's line, less the same in that metal's own oxide, were 92% (0.23 eV) off in r²SCAN, which misses that bar, though the sources themselves scatter by 0.1 to 0.3 eV. The shifts of metal–metal bonds in GaSe and InSe had the right sign and were 33% too small, but are too few for a test. No shift at a vacancy or a hydride was checked.", "series": "XPS shifts: added H atoms in amorphous In–Ga–Zn oxide (In:Ga:Zn = 2:1:2)", "cell": {"name": "cell 3, site 75", "atoms_with_no_defect": "In28 Ga14 Zn28 O91", "side_Å": 12.62, "film's_density_g/cm³": 6.03}, "charge": "+1", "hydrogen_is": "a hydroxyl", "atoms_within_4_Å_of_the_defect_or_described_below,_by_their_numbers_in_this_cell,_xyz_in_Å": "H 161: 0.00 0.00 0.00; O 154: 0.12 0.45 -0.86; O 75: -0.26 -1.00 1.47; Ga 31: 1.10 0.10 2.06; In 15: -1.95 -0.17 -1.49; Zn 53: 0.20 2.39 -0.54; O 103: 0.34 1.76 1.70; Ga 34: -0.02 -2.58 0.58; O 151: -1.23 -2.22 -0.88; Zn 52: 2.61 0.04 -1.20; O 109: 2.67 0.04 1.04; O 128: -2.94 0.55 0.27; In 22: -2.62 -0.43 2.14; O 80: -0.85 -0.55 -3.29; O 127: 1.71 -3.10 0.26; Zn 62: 0.66 0.77 -3.42; O 152: 1.17 2.53 -2.34; O 159: -1.45 3.43 -0.23; O 145: 2.25 -0.22 -3.13; Zn 61: -0.86 2.13 3.27; Ga 40: 1.46 3.28 1.75", "atoms": [{"line": "O 1s of atom 154", "is": "a hydroxyl's O", "neighbours_(and_how_many_O_each_metal_has)": "Zn at 1.97 Å (5 O), In at 2.25 Å (6 O); H at 0.983 Å", "from_the_defect_Å": 0.98, "in_the_perfect_film": "Zn at 1.95 Å (5 O), Zn at 2.10 Å (5 O), Zn at 2.11 Å (5 O), In at 2.22 Å (6 O)", "moved_from_there_Å": 0.38, "initial-state_shift_in_r²SCAN_eV": 0.71, "of_which_the_change_from_the_perfect_film_eV": 0.94, "shift_with_the_hole_eV": {"r²SCAN": 1.22, "LAK": 1.35, "HSE06": 1.24}}, {"line": "Zn 2p of atom 62", "is": "the most changed metal within 4 Å", "neighbours": "O at 1.89, 2.00, 2.01 and 2.13 Å; nearest metal Zn at 2.99 Å", "from_the_defect_Å": 3.56, "in_the_perfect_film": "O at 1.94, 2.04, 2.07, 2.11 and 2.24 Å; nearest metal Zn at 2.78 Å", "moved_from_there_Å": 0.2, "initial-state_shift_in_r²SCAN_eV": 0.17, "of_which_the_change_from_the_perfect_film_eV": 0.32, "shift_with_the_hole_eV": {"r²SCAN": 0.21, "LAK": 0.21, "HSE06": 0.22}}], "other_atoms_within_4_Å": {"columns": "the atom (and its neighbours), its distance from the defect in Å, its initial-state shift in r²SCAN, and the change in that from the perfect film, in eV", "rows": ["O 75 (InGa2) 1.79 0.31 0.15", "Ga 31 (4 O) 2.34 0.11 0.13", "In 15 (6 O) 2.46 0.01 0.00", "Zn 53 (5 O) 2.46 0.08 0.20", "O 103 (Ga2Zn2) 2.47 0.17 0.01", "Ga 34 (4 O) 2.65 0.39 0.05", "O 151 (In2GaZn) 2.69 0.63 0.05", "Zn 52 (4 O, was 5 O) 2.87 0.05 0.09", "O 109 (In2GaZn) 2.87 0.48 0.08", "O 128 (In3Zn) 3.00 0.11 0.10", "In 22 (6 O) 3.41 0.10 0.06", "O 80 (In2Zn2) 3.44 0.43 0.25", "O 127 (In2Ga, was In3Ga) 3.55 0.29 -0.02", "O 152 (Ga2Zn2) 3.65 0.25 0.45", "O 159 (InZn3) 3.73 0.62 0.10", "O 145 (InZn2, was InZn3) 3.87 -0.41 0.10", "Zn 61 (4 O) 3.99 0.10 -0.04", "Ga 40 (4 O) 4.00 -0.20 0.12"]}, "initial-state_shifts_in_r²SCAN_of_the_cell's_90_O_other_than_a_hydroxyl's": {"mean_change_from_the_perfect_film_of_the_10_within_4_Å_eV": 0.13, "greatest_eV": {"here": 0.63, "at_the_same_sites_in_the_perfect_film": 0.59}, "number_over_+0.8_eV": {"here": 0, "at_the_same_sites_in_the_perfect_film": 0}}, "rough_addition_to_the_shifts_beside_the_defect_if_it_were_alone,_with_no_background_or_free_carriers,_as_a_point_charge_in_the_film's_calculated_static_permittivity_eV": 0.2, "mean_seconds_for_one_hole_on_16_vCPUs,_with_the_last_two_starting_from_r²SCAN's_orbitals": {"the start in PBEsol": 245, "r²SCAN": 410, "LAK": 507, "HSE06": 2703}, "run_times": ["r²SCAN ground state, with core levels and field gradients, in VASP, 2 runs (161 to 162 atoms): 401 to 564 s each on 16 vCPUs (AMD EPYC, Intel Xeon).", "single points with a core hole in r²SCAN, then LAK, then HSE06, in VASP, 2 runs (162 atoms): 3,714 to 4,018 s each on 16 vCPUs (AMD EPYC).", "LAK ground state, with core levels and field gradients, in VASP (162 atoms): 966 s on 16 vCPUs (AMD EPYC).", "HSE06 ground state, with core levels and field gradients, in VASP (162 atoms): 2,976 s on 16 vCPUs (Intel Xeon)."]}